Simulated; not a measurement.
{"formula": "NaLiRhO3", "space_group": "C2/m", "property": "magnetocrystalline anisotropy and orbital moments", "method": {"name": "r²SCAN with spin–orbit coupling, by second variation with a local stand-in for r²SCAN's exchange–correlation kernel in the spins' response", "program": "dft", "known_error": "On 20 ferromagnetic metals in our tests, given their measured structures and orders, it had the measured easy direction for 15 and the anisotropy constant within a factor of two for 10, but another order can reverse its sign."}, "notes": ["These values belong to the calculated collinear order, which may well not be the real one, and another order would have others.", "The finest k-mesh has 2,304 points, with 76 empty bands and a smearing of 0.1 eV.", "An element's sites are numbered as they come in the structure.", "The remaining notes are on the crystal's structure and ground state.", "Without a U, r²SCAN can turn an insulating oxide or halide with moments into a metal.", "r²SCAN can give a metal moments that are too large, or that the real one lacks, and can choose the wrong order."], "caution": "The crystal's structure or ground state is in some doubt; see the notes after the results.", "values": {"anisotropy_constant_MJ_per_m3": null}, "structure": {"cell": {"a": 5.276, "b": 9.007, "c": 5.345, "beta": 107.84}, "sites": [["Na", "4g", 0, 0.3401, 0], ["Li", "2a", 0, 0, 0], ["Li", "2d", 0, 0.5, 0.5], ["Rh", "4h", 0, 0.1661, 0.5], ["O", "4i", 0.2008, 0, 0.7257], ["O", "8j", 0.2418, 0.3264, 0.7067]], "relaxed_in": "r²SCAN", "starting_structure": "a calculated one, made by putting other elements into a structure from the Materials Project or the Crystallography Open Database and relaxing it with the learned potential PET-OMat"}, "ground_state": {"method": "r²SCAN", "program": "dft", "energy_above_hull_meV_per_atom": 13, "magnetic_order": "ferromagnetic"}, "notes_on_the_results": {"notes": ["None of the figures below is given as a value, since it is an oxide or a halide that comes out as a metal, which is often false and then spoils the anisotropy.", "Spin–orbit coupling is added to the collinear state by second variation. In r²SCAN the spin moments within atomic spheres are Rh 0.51, O1 0.10, O2 0.13 μB. The net spin moment gives μ₀M = 0.19 T.", "The easiest direction comes out as [−0.09 0 1]. Spins along b cost 0.52 meV per magnetic atom more, and along [1 0 0.38], the hardest, 1.34. The barrier between the first two is K = 1.39 MJ/m³, to within about 0.30 from the k-points and their smearing.", "Orbital moments within atomic spheres, in second variation, with the spins along [−0.09 0 1] and then along b, and positive where parallel to the atom's spin: Rh 0.123 and 0.121; O1 0.006 and 0.014; O2 0.011 and 0.008 μB.", "The remaining notes are on the crystal's structure and ground state.", "The ground state leaves out spin–orbit coupling, which is strong on Rh, and can change or remove the moments, and with them the order and any gap."]}, "run_times": {"this_property": ["r²SCAN single point with force-theorem magnetic anisotropy, 2 runs (12 atoms, 288 k-points, spin-polarised): 28 s and 2.9 min (2,304-point k-mesh for the non-self-consistent bands) on 16 vCPUs (Intel Xeon).", "pymatgen, Ewald sums of magnetic dipoles: 1 s on 4 vCPUs (Intel Xeon).", "Together these used 54 vCPU-minutes."]}}